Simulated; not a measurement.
{"series": "Loss of X from PX3 as a radical, in the gas", "what_changes": "the ligand X", "about": "These values are gathered from the members' own records, and the series may have further members that aren't given here. A pair of members is compared in the methods that have both. The methods disagree on it if two put it in opposite orders, each by more than any stated margin, and it's otherwise too close to tell if one is within that margin. Signs are counted likewise. A percentage is null where the mean size is within the margin. Agreement between methods doesn't show that they're right.", "quantities": [{"quantity": "the reaction's enthalpy at 298 K, in kJ/mol", "methods_and_checks": ["Single points, in Gaussian bases, on PBE0-D3(BJ) structures, with shared vibrational and spin–orbit terms. CCSD(T) is in a triple-zeta basis, with MP2's correction to quadruple zeta. A member may never have been made. The check that follows covers only the members that are marked as within it. On 36 measured main-group bond enthalpies (nearly all to H, halogens or alkyls, and none of them to Ga or In), ωB97M-V is off by a mean of 10 kJ/mol (3.1%), and passes the marks that were set beforehand."], "members": [{"member": "PH3 (X = H)", "note": "It's within the check.", "ωB97M-V": 346.8, "PBE0-D3(BJ)": 332.5, "r²SCAN-D4": 332.3, "ωB97M(2)": 346.1, "CCSD(T)": 342.1}, {"member": "PMe3 (X = Me)", "note": "It's within the check.", "ωB97M-V": 313.6, "PBE0-D3(BJ)": 300.7, "r²SCAN-D4": 281.7, "ωB97M(2)": 315.4, "CCSD(T)": 305.5}, {"member": "PEt3 (X = Et)", "note": "It's within the check.", "ωB97M-V": 300.2, "PBE0-D3(BJ)": 285.0, "r²SCAN-D4": 265.3, "ωB97M(2)": 303.6, "CCSD(T)": 296.1}, {"member": "P(nPr)3 (X = nPr, propyl)", "note": "It's within the check.", "ωB97M-V": 302.5, "PBE0-D3(BJ)": 286.5, "r²SCAN-D4": 266.9, "ωB97M(2)": 305.5, "CCSD(T)": 298.2}, {"member": "P(iPr)3 (X = iPr, isopropyl)", "note": "It's within the check.", "ωB97M-V": 279.0, "PBE0-D3(BJ)": 260.1, "r²SCAN-D4": 239.9, "ωB97M(2)": 282.9, "CCSD(T)": 276.9}, {"member": "P(iBu)3 (X = iBu, isobutyl)", "note": "It's within the check.", "ωB97M-V": 304.4, "PBE0-D3(BJ)": 288.2, "r²SCAN-D4": 268.0, "ωB97M(2)": 306.9, "CCSD(T)": 299.1}, {"member": "P(tBu)3 (X = tBu, tert-butyl)", "note": "It's within the check.", "ωB97M-V": 229.6, "PBE0-D3(BJ)": 205.6, "r²SCAN-D4": 185.2, "ωB97M(2)": 234.6, "CCSD(T)": 231.1}, {"member": "P(CF3)3 (X = CF3, trifluoromethyl)", "note": "It's within the check.", "ωB97M-V": 297.4, "PBE0-D3(BJ)": 270.4, "r²SCAN-D4": 265.7, "ωB97M(2)": 294.3, "CCSD(T)": 286.7}, {"member": "P(vinyl)3 (X = vinyl, vinyl)", "ωB97M-V": 310.5, "PBE0-D3(BJ)": 297.0, "r²SCAN-D4": 273.6, "ωB97M(2)": 316.1, "CCSD(T)": 307.9}, {"member": "PPh3 (X = Ph)", "ωB97M-V": 344.6, "PBE0-D3(BJ)": 329.0, "r²SCAN-D4": 305.0, "ωB97M(2)": 350.0, "CCSD(T)": 339.5}, {"member": "P(SiH3)3 (X = SiH3, silyl)", "note": "It's within the check.", "ωB97M-V": 314.1, "PBE0-D3(BJ)": 303.6, "r²SCAN-D4": 289.5, "ωB97M(2)": 314.1, "CCSD(T)": 306.5}, {"member": "P(SiMe3)3 (X = SiMe3, trimethylsilyl)", "note": "It's within the check.", "ωB97M-V": 340.2, "PBE0-D3(BJ)": 324.6, "r²SCAN-D4": 309.3, "ωB97M(2)": 337.7, "CCSD(T)": 332.3}, {"member": "PF3 (X = F)", "note": "It's within the check.", "ωB97M-V": 549.6, "PBE0-D3(BJ)": 527.4, "r²SCAN-D4": 536.7, "ωB97M(2)": 545.8, "CCSD(T)": 546.3}, {"member": "PCl3 (X = Cl)", "note": "It's within the check. ωB97M-V is 9% from this reaction's measured enthalpy, which is 356 kJ/mol by the data of Luo, Bond Dissociation Energies, CRC Handbook of Chemistry and Physics (2010), Tables 2 to 4. Either may be at fault.", "ωB97M-V": 324.3, "PBE0-D3(BJ)": 316.3, "r²SCAN-D4": 315.9, "ωB97M(2)": 319.1, "CCSD(T)": 310.7}, {"member": "PBr3 (X = Br)", "note": "It's within the check.", "ωB97M-V": 245.1, "PBE0-D3(BJ)": 249.3, "r²SCAN-D4": 249.1, "ωB97M(2)": 251.5, "CCSD(T)": 245.2}, {"member": "PI3 (X = I)", "note": "It's within the check.", "ωB97M-V": 171.6, "PBE0-D3(BJ)": 180.6, "r²SCAN-D4": 173.9, "ωB97M(2)": 181.8, "CCSD(T)": 177.0}, {"member": "P(NCO)3 (X = NCO, isocyanato)", "ωB97M-V": 355.1, "PBE0-D3(BJ)": 347.4, "r²SCAN-D4": 335.9, "ωB97M(2)": 361.9, "CCSD(T)": 353.4}, {"member": "P(NH2)3 (X = NH2, amido)", "ωB97M-V": 349.9, "PBE0-D3(BJ)": 334.7, "r²SCAN-D4": 322.4, "ωB97M(2)": 352.4, "CCSD(T)": 343.4}, {"member": "P(NHMe)3 (X = NHMe, methylamido)", "ωB97M-V": 323.6, "PBE0-D3(BJ)": 307.0, "r²SCAN-D4": 291.8, "ωB97M(2)": 328.0, "CCSD(T)": 322.1}, {"member": "P(NHtBu)3 (X = NHtBu, tert-butylamido)", "ωB97M-V": 319.5, "PBE0-D3(BJ)": 299.9, "r²SCAN-D4": 282.7, "ωB97M(2)": 320.3, "CCSD(T)": 313.4}, {"member": "P(NMe2)3 (X = NMe2, dimethylamido)", "ωB97M-V": 292.7, "PBE0-D3(BJ)": 274.0, "r²SCAN-D4": 256.3, "ωB97M(2)": 297.7, "CCSD(T)": 293.7}, {"member": "P(NEtMe)3 (X = NEtMe, ethylmethylamido)", "ωB97M-V": 289.3, "PBE0-D3(BJ)": 270.6, "r²SCAN-D4": 252.3, "ωB97M(2)": 293.8, "CCSD(T)": 290.7}, {"member": "P(NEt2)3 (X = NEt2, diethylamido)", "ωB97M-V": 281.4, "PBE0-D3(BJ)": 261.8, "r²SCAN-D4": 242.1, "ωB97M(2)": 284.6, "CCSD(T)": 282.3}, {"member": "P(NiPr2)3 (X = NiPr2, diisopropylamido)", "ωB97M-V": 254.1, "PBE0-D3(BJ)": 229.7, "r²SCAN-D4": 203.3, "ωB97M(2)": 248.3}, {"member": "P(OH)3 (X = OH, hydroxo)", "ωB97M-V": 443.2, "PBE0-D3(BJ)": 424.5, "r²SCAN-D4": 423.0, "ωB97M(2)": 444.5, "CCSD(T)": 440.1}, {"member": "P(OMe)3 (X = OMe, methoxo)", "ωB97M-V": 385.1, "PBE0-D3(BJ)": 361.6, "r²SCAN-D4": 356.3, "ωB97M(2)": 390.1, "CCSD(T)": 390.9}, {"member": "P(OEt)3 (X = OEt, ethoxo)", "ωB97M-V": 385.9, "PBE0-D3(BJ)": 362.1, "r²SCAN-D4": 356.1, "ωB97M(2)": 391.1, "CCSD(T)": 392.9}, {"member": "P(OiPr)3 (X = OiPr, isopropoxo)", "ωB97M-V": 395.5, "PBE0-D3(BJ)": 370.9, "r²SCAN-D4": 364.0, "ωB97M(2)": 399.0, "CCSD(T)": 399.7}, {"member": "P(OtBu)3 (X = OtBu, tert-butoxo)", "ωB97M-V": 384.6, "PBE0-D3(BJ)": 357.9, "r²SCAN-D4": 351.1, "ωB97M(2)": 386.0, "CCSD(T)": 386.9}, {"member": "P(OSiMe3)3 (X = OSiMe3, trimethylsiloxo)", "ωB97M-V": 459.4, "PBE0-D3(BJ)": 437.6, "r²SCAN-D4": 428.1, "ωB97M(2)": 460.4, "CCSD(T)": 462.2}, {"member": "P(SH)3 (X = SH, sulfanyl)", "ωB97M-V": 258.5, "PBE0-D3(BJ)": 253.5, "r²SCAN-D4": 244.2, "ωB97M(2)": 257.9, "CCSD(T)": 249.3}, {"member": "P(SMe)3 (X = SMe, methanethiolato)", "ωB97M-V": 257.0, "PBE0-D3(BJ)": 251.9, "r²SCAN-D4": 241.4, "ωB97M(2)": 258.9, "CCSD(T)": 252.3}], "agreement": {"margin": 4.0, "all methods": {"on_each_member's_sign": {"agree": 32, "disagree": 0}, "on_each_pair's_order": {"agree": 452, "disagree": 13, "too_close_to_tell": 31}}, "PBE0-D3(BJ) against ωB97M-V": {"on_each_member's_sign": {"agree": 32, "disagree": 0}, "on_each_pair's_order": {"agree": 471, "disagree": 1, "too_close_to_tell": 24}, "mean_difference": -15.8, "mean_absolute_difference_as_percent_of_the_mean_size": 5.1, "mean_absolute_difference_in_changes_between_members_as_percent_of_their_mean_size": 11.5}, "r²SCAN-D4 against ωB97M-V": {"on_each_member's_sign": {"agree": 32, "disagree": 0}, "on_each_pair's_order": {"agree": 460, "disagree": 10, "too_close_to_tell": 26}, "mean_difference": -28.1, "mean_absolute_difference_as_percent_of_the_mean_size": 8.8, "mean_absolute_difference_in_changes_between_members_as_percent_of_their_mean_size": 17.7}, "ωB97M(2) against ωB97M-V": {"on_each_member's_sign": {"agree": 32, "disagree": 0}, "on_each_pair's_order": {"agree": 472, "disagree": 0, "too_close_to_tell": 24}, "mean_difference": 2.25, "mean_absolute_difference_as_percent_of_the_mean_size": 1.1, "mean_absolute_difference_in_changes_between_members_as_percent_of_their_mean_size": 5.2}, "CCSD(T) against ωB97M-V": {"on_each_member's_sign": {"agree": 31, "disagree": 0}, "on_each_pair's_order": {"agree": 443, "disagree": 1, "too_close_to_tell": 21}, "mean_difference": -2.57, "mean_absolute_difference_as_percent_of_the_mean_size": 1.4, "mean_absolute_difference_in_changes_between_members_as_percent_of_their_mean_size": 7.4}}}, {"quantity": "the length of the bond that breaks, in Å", "methods_and_checks": ["Relaxed in PBE0-D3(BJ), in the DFT code. On 33 measured gas-phase bond lengths, PBE0-D3(BJ) is off by a mean of 0.009 Å (0.5%), and passes the marks that were set beforehand."], "members": [{"member": "PH3 (X = H)", "PBE0-D3(BJ)": 1.419}, {"member": "PMe3 (X = Me)", "PBE0-D3(BJ)": 1.839}, {"member": "PEt3 (X = Et)", "PBE0-D3(BJ)": 1.849}, {"member": "P(nPr)3 (X = nPr, propyl)", "PBE0-D3(BJ)": 1.852}, {"member": "P(iPr)3 (X = iPr, isopropyl)", "PBE0-D3(BJ)": 1.876}, {"member": "P(iBu)3 (X = iBu, isobutyl)", "PBE0-D3(BJ)": 1.849}, {"member": "P(tBu)3 (X = tBu, tert-butyl)", "PBE0-D3(BJ)": 1.91}, {"member": "P(CF3)3 (X = CF3, trifluoromethyl)", "PBE0-D3(BJ)": 1.899}, {"member": "P(vinyl)3 (X = vinyl, vinyl)", "PBE0-D3(BJ)": 1.812}, {"member": "PPh3 (X = Ph)", "PBE0-D3(BJ)": 1.829}, {"member": "P(SiH3)3 (X = SiH3, silyl)", "PBE0-D3(BJ)": 2.247}, {"member": "P(SiMe3)3 (X = SiMe3, trimethylsilyl)", "PBE0-D3(BJ)": 2.252}, {"member": "PF3 (X = F)", "PBE0-D3(BJ)": 1.573}, {"member": "PCl3 (X = Cl)", "PBE0-D3(BJ)": 2.048}, {"member": "PBr3 (X = Br)", "PBE0-D3(BJ)": 2.221}, {"member": "PI3 (X = I)", "PBE0-D3(BJ)": 2.448}, {"member": "P(NCO)3 (X = NCO, isocyanato)", "PBE0-D3(BJ)": 1.691}, {"member": "P(NH2)3 (X = NH2, amido)", "PBE0-D3(BJ)": 1.726}, {"member": "P(NHMe)3 (X = NHMe, methylamido)", "PBE0-D3(BJ)": 1.725}, {"member": "P(NHtBu)3 (X = NHtBu, tert-butylamido)", "PBE0-D3(BJ)": 1.715}, {"member": "P(NMe2)3 (X = NMe2, dimethylamido)", "PBE0-D3(BJ)": 1.734}, {"member": "P(NEtMe)3 (X = NEtMe, ethylmethylamido)", "PBE0-D3(BJ)": 1.736}, {"member": "P(NEt2)3 (X = NEt2, diethylamido)", "PBE0-D3(BJ)": 1.735}, {"member": "P(NiPr2)3 (X = NiPr2, diisopropylamido)", "PBE0-D3(BJ)": 1.71}, {"member": "P(OH)3 (X = OH, hydroxo)", "PBE0-D3(BJ)": 1.645}, {"member": "P(OMe)3 (X = OMe, methoxo)", "PBE0-D3(BJ)": 1.643}, {"member": "P(OEt)3 (X = OEt, ethoxo)", "PBE0-D3(BJ)": 1.642}, {"member": "P(OiPr)3 (X = OiPr, isopropoxo)", "PBE0-D3(BJ)": 1.643}, {"member": "P(OtBu)3 (X = OtBu, tert-butoxo)", "PBE0-D3(BJ)": 1.64}, {"member": "P(OSiMe3)3 (X = OSiMe3, trimethylsiloxo)", "PBE0-D3(BJ)": 1.632}, {"member": "P(SH)3 (X = SH, sulfanyl)", "PBE0-D3(BJ)": 2.123}, {"member": "P(SMe)3 (X = SMe, methanethiolato)", "PBE0-D3(BJ)": 2.114}]}]}